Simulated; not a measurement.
{"formula": "MnAl2Se2S2", "space_group": "C2", "property": "lattice thermal conductivity", "of": {"temperature_K": 600}, "method": {"name": "the phonons' Boltzmann equation with three-phonon, four-phonon and isotope scattering but none by spins, and wave-like tunnelling between branches, on forces from r²SCAN", "program": "The DFT code, phono3py 4.13 and FourPhonon 1.3, with our own scripts for the force constants", "known_error": "In our test of r²SCAN near 300 K on 44 crystals that are bonded in three dimensions, it lay typically 13% above single crystals' measured values and 50% above polycrystals', and one in ten was off by a factor of 2. None of those was a metal or a magnet, or held hydrogen."}, "notes": ["Se and S are ordered here on sites with like surroundings, over which a real sample may mix them at random. The conductivity is the ordered model's. Scattering by disorder is left out, so the disordered alloy's may be several times lower, above all where it mixes unlike masses.", "The conductivity is a mean over directions, for the perfect lattice as it is at 0 K, whether or not that survives to this temperature.", "The force constants were fitted to the forces in 100 randomly displaced supercells, with Born charges found by perturbation theory with PBEsol+U, on the crystal as relaxed in that, with a U of 3.9 eV on Mn.", "The strongest bonds set the cubic forces' share, which says little of a loosely held atom.", "The carriers' medians are weighted by the heat that each mode carries, and that of the free path needn't be the product of the other two. These medians follow whichever modes still carry the heat, so more scattering can raise them.", "Branches are counted from the lowest at each wavevector.", "The phonons' mesh has 1,638 wavevectors, and a listed mode's share of the heat is that of all its equivalent wavevectors together. The modes nearest Γ also stand for the longer waves that the mesh misses, so their shares, and those of the lowest frequencies, depend on the mesh. The four-phonon rates are sampled at random, so the lifetime and share of a mode that is scattered mostly that way can be far off.", "Tunnelling between branches is in the conductivity, and is left out of the shares of the heat and of the medians.", "The heat capacity and the diffusivity too are the vibrations' alone.", "Wavevectors q are in the reciprocal axes of the conventional cell.", "The remaining notes are on the crystal's structure and ground state.", "r²SCAN can choose the wrong magnetic order, or give one to a crystal that really has none."], "caution": "The crystal's structure or ground state is in some doubt; see the notes after the results.", "structure": {"cell": {"a": 7.838, "b": 10.487, "c": 5.538, "beta": 133.85}, "sites": [["Mn", "2a", 0, 0, 0], ["Al", "2a", 0, 0.5057, 0], ["Al", "2b", 0, 0.2635, 0.5], ["Se", "4c", 0.2343, 0.6416, 0.4818], ["S", "4c", 0.2249, 0.3796, 0.9786]], "relaxed_in": "r²SCAN", "starting_structure": "a calculated one from the Open Quantum Materials Database"}, "values": {"conductivity_W_per_m_K": 3.7, "conductivity_by_axis_W_per_m_K": {"a": 3.3, "b": 4.2, "c": 3.4}, "principal_conductivities_W_per_m_K": [3.3, 3.7, 4.2], "isotopically_pure_conductivity_W_per_m_K": 3.7, "conductivity_in_100_nm_grains_W_per_m_K": 2.3, "conductivity_by_axis_within_one_100_nm_grain_W_per_m_K": {"a": 2.1, "b": 2.6, "c": 2.2}, "frequency_below_which_heat_is_carried_in_100_nm_grains_cm-1": {"50%": 52, "90%": 125}, "percent_of_heat_by_the_lowest_three_branches_in_100_nm_grains": 80, "lattice_thermal_diffusivity_mm2_per_s": 2.2, "isochoric_heat_capacity_MJ_per_m3_K": 1.71, "heat_carriers": {"median_free_path_nm": 53, "median_speed_km_per_s": 2.5, "median_lifetime_ps": 18, "percent_of_heat_capacity_that_carries_half_the_heat": 0.76}, "frequency_below_which_heat_is_carried_cm-1": {"50%": 40, "90%": 97}, "percent_of_heat_by_frequency_cm-1": {"0 to 20": 16, "20 to 40": 34, "40 to 60": 26, "60 to 80": 11, "80 to 100": 4, "100 to 120": 3, "120 to 140": 2, "over 140": 5}, "percent_of_heat_by_branch": {"1": 35, "2": 31, "3": 22, "4": 2, "5": 2, "6": 1, "7 to 21": 7}, "modes_that_carry_the_most_heat": [{"branch": 3, "at": "q = (0, 1/7, 0)", "equivalent_wavevectors": 2, "frequency_cm-1": 19, "speed_km_per_s": 4.2, "lifetime_ps": 99, "percent_of_heat": 2.3}, {"branch": 1, "at": "q = (0, 1/7, 0)", "equivalent_wavevectors": 2, "frequency_cm-1": 14, "speed_km_per_s": 3.1, "lifetime_ps": 140, "percent_of_heat": 1.9}, {"branch": 1, "at": "q = (1/9, 0, −1/13)", "equivalent_wavevectors": 2, "frequency_cm-1": 12, "speed_km_per_s": 2.5, "lifetime_ps": 170, "percent_of_heat": 1.6}, {"branch": 2, "at": "q = (1/9, 1/7, −1/13)", "equivalent_wavevectors": 4, "frequency_cm-1": 20, "speed_km_per_s": 3.2, "lifetime_ps": 56, "percent_of_heat": 1.5}, {"branch": 2, "at": "q = (0, 1/7, 0)", "equivalent_wavevectors": 2, "frequency_cm-1": 15, "speed_km_per_s": 3.1, "lifetime_ps": 120, "percent_of_heat": 1.5}, {"branch": 3, "at": "q = (1/9, 0, −1/13)", "equivalent_wavevectors": 2, "frequency_cm-1": 23, "speed_km_per_s": 4.5, "lifetime_ps": 49, "percent_of_heat": 1.5}, {"branch": 2, "at": "q = (0, 1/7, 1/13)", "equivalent_wavevectors": 4, "frequency_cm-1": 21, "speed_km_per_s": 2.6, "lifetime_ps": 72, "percent_of_heat": 1.4}, {"branch": 3, "at": "q = (1/9, 1/7, −1/13)", "equivalent_wavevectors": 4, "frequency_cm-1": 34, "speed_km_per_s": 4.8, "lifetime_ps": 24, "percent_of_heat": 1.4}], "heat_capacity_weighted_anharmonic_linewidth_percent_of_frequency": 2.2, "cubic_forces_at_classical_thermal_displacements_percent_of_harmonic": 26, "four_phonon_percent_of_heat_carrying_phonons_scattering": 16, "tunnelling_percent_of_conductivity": 3}, "ground_state": {"method": "r²SCAN", "program": "dft", "energy_above_hull_meV_per_atom": 5, "magnetic_order": "antiferromagnetic"}, "notes_on_the_results": {"notes": ["The direction of the lowest principal value lies 8° from a.", "The forces are those of the antiferromagnetic state that was calculated, at 0 K. Its spins then have less symmetry than the crystal, so the fit averages the force constants over their domains, and misses the harmonic forces by 0.7%. Heat that the spins carry is left out, and so is their scattering of phonons. That scattering would lower the lattice's part, above all where the spins are disordered. In our test at 300 K, MnF₂, MnO and MnTe, and NiO and Fe₂O₃ with a U, came out at 0.7 to 1.4 times their measured conductivities, but Cr₂O₃ at 3.4 times.", "The conductivity would be 20% higher without four-phonon scattering, and unchanged in the relaxation-time approximation.", "Our own correction for the longest sound waves, which phono3py's mesh samples poorly, gives 12% of the conductivity.", "The grains' walls are taken to scatter every phonon. The conductivity in grains includes 0.12 W/(m K) of tunnelling, which was calculated again with the walls' scattering added to the modes' widths. The values by axis within one grain include tunnelling.", "Tunnelling isn't calculated again for the mean values without four-phonon scattering and with one isotope of each element, but is held at 0.12 W/(m K).", "By the fitted force constants, the lowest optical mode at Γ is 83 cm⁻¹, with 57% of its kinetic energy on Se, 25% on Mn and 12% on S; and the lowest mode of the waves that double the cell, at q = (1/2, 1/2, 0), is 52 cm⁻¹, with 43% of its kinetic energy on Se, 25% on Mn, 17% on S and 14% on Al. A mode can be low because its atoms are heavy, so these shares needn't show which atom is held most loosely.", "A separate calculation of its harmonic spectrum, by frozen waves, found no imaginary mode at its own wavevectors.", "The remaining notes are on the crystal's structure and ground state.", "Without a U, the gap in r²SCAN of a compound with moments on an open d shell can be several times too narrow."]}, "run_times": {"this_property": ["Drawing of randomly displaced supercells: 2 s on 4 vCPUs (AMD EPYC).", "r²SCAN single point, 104 runs (spin-polarised): from 14 s (42 atoms, 6 k-points) to 65 s (70 atoms, 12 k-points) on 16 vCPUs, summing to 49 min.", "PBEsol+U single point (14 atoms, 32 k-points, spin-polarised): 18 s on 4 vCPUs (AMD EPYC).", "PBEsol+U single point (14 atoms, 140 k-points, spin-polarised): 20 s on 16 vCPUs (AMD EPYC).", "PBEsol+U relaxation (14 atoms, 32 k-points, spin-polarised, 6 steps): 18 s on 16 vCPUs (AMD EPYC).", "PBEsol+U single point with band energies, 2 runs (14 atoms, 140 k-points, spin-polarised): 22 s (bands at 44 k-points) and 26 s (bands at 131 k-points) on 16 vCPUs (AMD EPYC).", "PBEsol+U DFPT permittivity and Born charges with their ground state (14 atoms, 60 k-points, further k-points of its own for the field's response, spin-polarised): 41 s on 16 vCPUs (AMD EPYC).", "phono3py and FourPhonon, phonon Boltzmann transport with three-phonon scattering and randomly sampled four-phonon processes, after a fit of force constants to given forces (7 atoms, 1,638 three-phonon q-points): 6.7 min on 16 vCPUs (AMD EPYC).", "Together these used 15 vCPU-hours."]}}